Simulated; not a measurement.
{"formula": "CrVSe3", "space_group": "P2_1/m", "property": "altermagnetism and spin splitting", "method": {"name": "r²SCAN", "program": "dft", "known_error": "Its classing of a given order agreed with a second analysis for all 137 antiferromagnets in our tests, so it is as sure as the calculated order and structure."}, "notes": ["In the calculated order, spins are parallel out to 3.16 Å, and opposed in all of the Cr–V pairs at 3.18 Å and in none of the Cr–Cr pairs at 3.56 Å. The real crystal's pattern can be another.", "The remaining notes are on the crystal's structure and ground state.", "r²SCAN can choose the wrong magnetic order, or give one to a crystal that really has none."], "caution": "The crystal's structure or ground state is in some doubt; see the notes after the results.", "structure": {"cell": {"a": 6.422, "b": 3.653, "c": 8.931, "beta": 104.84}, "sites": [["Cr", "2e", 0.2342, 0.25, 0.4903], ["V", "2e", 0.3846, 0.25, 0.8588], ["Se", "2e", 0.5325, 0.25, 0.3399], ["Se", "2e", 0.7563, 0.25, 1.0027], ["Se", "2e", 0.9845, 0.25, 0.6647]], "relaxed_in": "r²SCAN", "starting_structure": "a calculated one from the Alexandria database"}, "values": {"is_altermagnet": false, "largest_spin_moment_within_a_sphere_μB": 2.87}, "ground_state": {"method": "r²SCAN", "program": "dft", "energy_above_hull_meV_per_atom": 17, "magnetic_order": "antiferromagnetic"}, "notes_on_the_results": {"notes": ["It isn't an altermagnet, since a translation takes one spin's atoms to the other's, which makes the two spins' bands the same at every k-point. None of the orders that were searched is one.", "The remaining notes are on the crystal's structure and ground state.", "Without a U, the gap in r²SCAN of a compound with moments on an open d shell can be several times too narrow."]}}